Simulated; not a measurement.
{"formula": "Zn2GaPN4", "space_group": "I-4", "property": "point defect", "of": {"defect": "N on Ga's site"}, "method": {"name": "HSE06 supercell at one k-point, with the atoms held where r²SCAN left them after a search in PBEsol, and corrected for its size", "program": "VASP 6.6.1, with our DFT code for the band gap and the permittivities, and pydefect 0.10.1 for the correction", "known_error": "This sort of defect wasn't checked systematically, but donors' levels deeper than 0.1 eV were 0.3 eV from measured ones on average, and anion vacancies' 0.5 eV."}, "notes": ["Charges from +2 to −2 were calculated, in a supercell of 80 atoms whose images lie 9.6 Å apart. There, at one mean-value k-point, away from Γ, VASP relaxed 17 defect structures with PBEsol, and then, with r²SCAN, the best at each charge that the defect held. A relaxation stops, often at its first step in the second functional, once it is predicted to gain under 4 meV more in the first or 8 meV in the second, and that gain is counted. One that runs out of steps may have up to 50 meV left. The size correction (after Kumagai and Oba) uses a static permittivity of 9.9 to 10.0 by axis.", "Only the nearest neighbours are listed, so longer bonds may be left out.", "The remaining notes are on the crystal's structure and ground state.", "The gap in r²SCAN is typically 20 to 30% too narrow, by our tests."], "caution": "Some of these results are doubtful; see the notes after them.", "values": {"host_band_gap_eV": 3.88, "stable_charges": null, "transition_levels": [{"charges": "+2/+1", "above_valence_band_eV": 0.49, "below_conduction_band_eV": 3.39}, {"charges": "+1/0", "above_valence_band_eV": 0.98, "below_conduction_band_eV": 2.9}, {"charges": "0/-1", "above_valence_band_eV": 2.22, "below_conduction_band_eV": 1.66}, {"charges": "-1/-2", "above_valence_band_eV": 3.64, "below_conduction_band_eV": 0.24}]}, "structure": {"cell": {"a": 4.471, "c": 8.479}, "sites": [["Zn", "2a", 0, 0, 0], ["Zn", "2c", 0, 0.5, 0.25], ["Ga", "2b", 0, 0, 0.5], ["P", "2d", 0, 0.5, 0.75], ["N", "8g", 0.2047, 0.7216, 0.6363]], "relaxed_in": "r²SCAN", "starting_structure": "a calculated one from the Alexandria database"}, "ground_state": {"method": "r²SCAN", "program": "our DFT code", "energy_above_hull_meV_per_atom": 12, "magnetic_order": "none"}, "notes_on_the_results": {"notes": ["VASP then ran HSE06 on five of the defect's structures and on the perfect cell, with the atoms held. Those are the states that were stable in r²SCAN or might become so, and the hybrid hasn't tested any other charge. The valence-band top is the perfect cell's highest level, moved by r²SCAN's step from its k-point to the true top, and the gap of 3.9 eV is HSE06's by our DFT code.", "The study in r²SCAN has these doubts. A separate search, for the crystal's doping limits, found this defect lower, with a formation energy at the valence-band top of 6.12 eV at a charge of +3. So which charges are stable isn't settled, nor is any level or energy that this undercuts. The hybrid ran only on its structures, so a level beside a charge of +3 isn't settled here either.", "As the Fermi level rises through the gap, the defect's charge seems to go from +2 to +1, then 0, then −1, then −2. (+2/+1) lies 0.49 eV above the valence-band top and 3.39 eV below the conduction-band bottom. (+1/0) lies 0.98 eV above the valence-band top and 2.90 eV below the conduction-band bottom. (0/−1) lies 2.22 eV above the valence-band top and 1.66 eV below the conduction-band bottom. (−1/−2) lies 3.64 eV above the valence-band top and 0.24 eV below the conduction-band bottom.", "Counting from the valence-band top, the study from r²SCAN's energies, in the same gap, has (+2/+1) at 0.72 eV; (+1/0) at 1.29 eV; (0/−1) at 2.30 eV; (−1/−2) at 3.57 eV.", "At a charge of +2, it has 4 N at 1.36 to 2.11 Å, where Ga had 4 N at 1.93 Å, and lies 0.3 Å off the site. At a charge of +1, with one unpaired electron and 67% of the atoms' spin on two N, it has 2 N at 1.38 to 1.42 Å, where Ga had 4 N at 1.93 Å (of which 2 N are now 2.21 to 2.37 Å away), and lies 0.4 Å off the site. At a charge of 0, it has 2 N at 1.34 to 1.37 Å, where Ga had 4 N at 1.93 Å (of which 2 N are now 2.50 to 3.09 Å away), and lies 1.1 Å off the site. At a charge of −1, with one unpaired electron and 69% of the atoms' spin on one N, it has 2 N at 1.45 Å, where Ga had 4 N at 1.93 Å (of which 2 N are now 2.52 to 2.91 Å away), and lies 1.0 Å off the site. At a charge of −2, it has 2 N at 1.46 to 1.73 Å, where Ga had 4 N at 1.93 Å (of which 2 N are now 2.47 to 2.84 Å away), and lies 0.8 Å off the site.", "At a charge of 0, HSE06 leaves a force of 1.3 eV/Å, net of any in the perfect cell, on an atom, so that state might gain up to some tenths of an eV by relaxing.", "That near the conduction-band bottom, and at so high a charge, (−1/−2) may not lie in the gap at all, given the error of the correction for the cell's size.", "HSE06 often makes so wide a gap too narrow, by a few tenths of an eV or, in the widest, by over 2 eV, so levels may lie further from one edge or both than is given, and one just inside the true gap may be missed.", "The remaining notes are on the crystal's structure and ground state.", "The crystal lies 12 meV per atom above another structure of this formula, one from our own calculations in space group Pc."]}, "run_times": {"this_property": ["Our DFT code, r²SCAN single point (8 atoms, 5×5×5 k-mesh): 6 s on 4 vCPUs (AMD EPYC).", "Our DFT code, HSE06 single point with band energies (8 atoms, 5×5×5 k-mesh, bands at 3 k-points): 32 s on 16 vCPUs (AMD EPYC).", "Our DFT code, r²SCAN single point with band energies (8 atoms, 245 k-points, bands at 4 k-points): 9 s on 4 vCPUs (AMD EPYC).", "Our DFT code, r²SCAN DFPT Γ-point phonons, permittivity and Born charges with their ground state (8 atoms, 5×5×5 k-mesh, further k-points of its own for the field's response): 9 s on 16 vCPUs (AMD EPYC).", "pydefect, finite-size charge corrections, 20 runs: 2 to 3 s each on 4 vCPUs, summing to 46 s.", "Its runs, timed or not, include those on the perfect crystal, and the semilocal search for the defect's structures."]}}